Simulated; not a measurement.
{"formula": "Hf5CuSn3", "space_group": "P6_3/mcm", "property": "optical response and colour of a metal", "method": {"name": "r²SCAN", "program": "dft", "known_error": "In our tests on 21 metals, its reflectance near 633 nm missed the measured one by 4 percentage points in the median, but by 19 to 28 in copper, TiN and AuAl₂, and in an earlier test by 38 in VN."}, "notes": ["The spectrum is that of independent particles, without local fields or spin–orbit coupling. The free electrons' damping isn't calculated, but taken as 0.1 eV. The transitions between bands are smeared by 0.1 eV, and their lifetimes, which would smooth peaks and dips, are left out.", "A reflectance is a flat surface's at normal incidence, and the colour is that of its mirror reflection in daylight. They and ε are means over polarisations. The film is free-standing and has that mean ε, and the sunlight is AM1.5G. The sphere is far smaller than the wavelength, and a value for a range is a mean over photon energy. The dip is the lowest clear local minimum from 390 to 750 nm, and its place is only rough.", "The lowest plasmon is taken as the first energy at which ε₁ rises through zero with an ε₂ under 2, or under 5 if that zero is sharp. The strongest peak of energy loss can lie far higher. Over 8 eV ε₁ often grazes zero, so the plasmon can be many eV wide, and another zero could have counted. Its energy hasn't been tested against measurement."], "structure": {"cell": {"a": 8.547, "c": 5.793}, "sites": [["Hf", "4d", "1/3", "2/3", 0], ["Hf", "6g", 0.2615, 0, 0.25], ["Cu", "2b", 0, 0, 0], ["Sn", "6g", 0.6123, 0, 0.25]], "relaxed_in": "r²SCAN", "starting_structure": "a calculated one from the Materials Project"}, "values": {"unscreened_plasma_energy_of_free_electrons_eV": 2.88, "least_unscreened_plasma_energy_over_polarisations_eV": 2.14, "polarisation_of_plasmon_and_onset": "along c", "lowest_plasmon_eV": 16.2, "interband_onset_eV": null, "reflectance_percent": {"450 nm": 45, "550 nm": 47, "633 nm": 44, "650 nm": 44}, "permittivity_at_633_nm": {"ε1": 5.4, "ε2": 15}, "dip_in_reflectance": {"wavelength_nm": 650, "reflectance_percent": 44}, "interband_ε2": {"0.5 eV": 67, "0.75 eV": 28, "1 eV": 20, "1.25 eV": 26, "1.5 eV": 19, "2 eV": 15, "3 eV": 14, "5 eV": 12}, "colour_CIELAB": {"L*": 74, "a*": -2, "b*": 1, "C*": 2}, "sunlight_absorbed_by_an_opaque_piece_percent": 48, "daylight_through_a_10_nm_film_percent": 27, "width_of_hyperbolic_range_eV": 0.0, "absorption_of_a_small_sphere_in_water_um2_per_um3": {"400 to 700 nm": 14, "700 to 1350 nm": 6.2}, "mean_interband_ε2_from_800_to_2500_nm": 27}, "ground_state": {"method": "r²SCAN", "program": "dft", "energy_above_hull_meV_per_atom": 0, "magnetic_order": "none"}, "notes_on_the_results": {"notes": ["The free electrons' plasma energy is 2.88 eV (2.1 across c and 4.0 along c). The plasmon is given for light polarised along c, where the crystal conducts best. That polarisation's ε₁ first rises through zero at 1.43 eV, but with an ε₂ of 20 that is too damped to count as a plasmon. The lowest zero that is sharp, or has little loss, is the plasmon at 16.20 eV.", "For light polarised along c, the ε₂ of the transitions between bands is already over 1 at 0.3 eV, the lowest energy that is looked at, so no onset is given. A clear window, in which it stays under 1 just above the plasmon, is looked for only where the plasmon lies under 5 eV.", "At 633 nm, by axis, ε is 7.6 + 13i across c and 0.99 + 19i along c. Depending on the polarisation, it reflects 41% across c and 52% along c, a contrast of 12 points by the unrounded values.", "The absorption of a small sphere of it in water has no strong, clear peak between 0.5 and 5 eV, but rises to 38 μm² per μm³ by 5 eV. The sphere's plasmon needs ε₁ near −3.5 and a small ε₂.", "From 0.72 eV to 1.42 eV, ε₁ is negative for one polarisation and positive for another, and that is the widest of several such stretches. But to count as hyperbolic it has to be larger in size than ε₂ in both, and no such range is 0.05 eV wide. Within that stretch it comes nearest at 1.10 eV, where ε is 11 + 24i across c and −7.5 + 15i along c."]}, "run_times": {"this_property": ["r²SCAN single point with independent-particle optics (18 atoms, 200 k-points, 348 bands, k·p interpolation between the k-points): 7.5 min on 4 vCPUs (Intel Xeon)."]}}